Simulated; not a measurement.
{"fragment": "CH3CC", "formula": "C3H3", "face": "IrSi(011)", "about": "Part of a network of reactions for the thermal atomic layer deposition of IrSi on itself. The slab was cut from the crystal at rev-vdW-DF2's lattice (a = 5.556, b = 3.295, c = 6.265 Å), and is 7.4 Å thick, with its lowest 50% of atoms held and Si outermost. In rev-vdW-DF2 it had the lowest surface energy, by only 1 to 3%, of 38 endings of 9 low-index faces that aren't polar, each in its smallest cell, at chemical potentials midway between those of the film's equilibria with its two neighbouring solids. In rev-vdW-DF2's tests of this slab with Cl, CO and an adatom, a finer k-mesh than the energies' moved an energy of adsorption by up to 0.03 eV (1.6%), and more held layers by 0.07 eV (4.1%), where the percentages are of those energies' mean size.", "method": "Plane-wave PAW DFT. rev-vdW-DF2 made the structures and vibrations, from starts that learned potentials proposed, and r²SCAN+rVV10, optB88-vdW and RPBE are single points on those structures. optB88-vdW is close kin to rev-vdW-DF2, so their agreement shows little, and RPBE has no dispersion, so it binds large fragments too weakly. A star marks what is adsorbed. Each fragment is alone in its cell on a clean face, where a film that grows is crowded and rough. Energies are electronic, with no zero-point energy unless they say so. The slab is Ir48Si48, with its lowest 48 atoms held, in a cell of 1.57 nm² by 25 Å, with a dipole correction. Its k-mesh is 2×2 shifted for structures and 2×2 shifted for energies, which are extrapolated from a Gaussian smearing of 0.2 eV. Each energy had a search for lower electronic states. rev-vdW-DF2's also tested for a magnet, and the other methods have spin only where it found one. Free molecules and solids were relaxed in rev-vdW-DF2 too, in cells and meshes of their own, and each method has one cutoff for them and the slab. Atoms count as bonded within 1.22 times the sum of their covalent radii plus 0.1 Å, and hollows of different stacking aren't told apart. Wavenumbers are with the slab held still, so by the reduced mass the stretch of a bond to one of its atoms is too low, by up to about half where that atom is much the lighter.", "search": "The learned potential PET-MAD relaxed 112 starts, which were made by docking it at random sites. It then tried 64 changes to the lowest. Another learned potential relaxed 144 more starts. DFT relaxed 5 of the proposed structures.", "known_errors": ["Against 9 binding energies of H, O and small molecules on Ru, Rh and Ir, derived from measurements, the mean absolute error was 0.33 eV (29% of the mean size) in rev-vdW-DF2, 0.49 (43%) in r²SCAN+rVV10, 0.33 (29%) in optB88-vdW and 0.29 (25%) in RPBE. In rev-vdW-DF2, all of them were too strong. RPBE's error is mostly that of NH₃ and two alkanes, which it binds too weakly or not at all. In rev-vdW-DF2, 7 differences between them of over 0.2 eV (0.61 on average) were 25% off, and 100% had the right sign. So rev-vdW-DF2 missed our pass mark (0.2 eV and 25%, with differences under 50% off and 85% right in sign). Trends between faces are barely tested. No measured case had a halogen, a precursor or a large ligand, or was on Mo or a compound.", "A random 75 early fragments were searched again, about three times as hard and from another seed. In rev-vdW-DF2 that found a state over 0.1 eV lower (3% of a mean formation energy) in 6 of them, by at most 0.8 eV. The larger ones among them had had about 50 to 65 starts on PET-MAD, where later ones have 112."], "formation_energy_eV": {"reaction": "3 CH4(g) → CH3CC* + 4.5 H2(g)", "rev-vdW-DF2": 3.51, "r²SCAN+rVV10": 3.67, "optB88-vdW": 3.62, "RPBE": 4.41, "range": "0.90 eV, 24% of their mean size (0.16 eV without RPBE)", "signs": "agree"}, "in_rev-vdW-DF2": {"bonded": "C to 2 Ir and 1 Si; C to 1 Ir and 1 Si", "bonds_to_the_slab_Å": {"C1–Si(s)": [1.8], "C1–Ir(s)": [2.08, 2.24], "C2–Si(s)": [1.86], "C2–Ir(s)": [2.32]}, "own_bonds_Å": {"C1–C2": 1.42, "C2–C3": 1.49, "C3–H4": 1.1, "C3–H5": 1.1, "C3–H6": 1.1}, "bader_charge_e": -1.57, "bader_charges_e": {"C1": -0.99, "C2": -0.69, "C3": 0.04, "H4": 0.02, "H5": 0.03, "H6": 0.03}, "work_function_eV": {"clean": 4.95, "with_it": 4.69}, "d_band_centre_of_the_bonded_atoms_when_clean_eV": -2.11, "largest_move_of_a_slab_atom_Å": 0.3, "wavenumbers_cm-1": "112 158 186 312 371 466 577 619 961 994 1094 1336 1347 1418 1422 2924 2985 3012", "poses_and_their_eV_above_it_on_the_structures_mesh": [["C to 2 Ir and 1 Si; C to 1 Ir and 1 Si", 0.0], ["C to 2 Ir and 1 Si; C to 1 Ir and 1 Si", 0.02], ["C to 2 Ir and 1 Si; C to 1 Si", 0.2], ["C to 1 Ir and 1 Si; C to 1 Si", 0.53]], "structure_Å": "C1 0.00 0.00 0.86; C2 0.33 -1.29 1.36; C3 1.17 -1.60 2.55; H4 1.96 -0.85 2.70; H5 0.55 -1.62 3.46; H6 1.64 -2.59 2.45; Ir(s) 1.29 -0.91 -0.72; Ir(s) -1.34 0.01 -0.73; Si(s) 0.83 1.46 0.23; Si(s) -0.70 -2.27 0.16"}, "run_times": ["a search for a fragment's poses with the learned potential PET-MAD (102 atoms): 406 s on 16 vCPUs (AMD EPYC).", "relaxations with a learned potential, and not DFT (102 atoms): 11 s on one shared H100.", "rev-vdW-DF2 relaxation of a slab, 6 runs (96 to 102 atoms): 55 to 427 s each on 16 vCPUs (AMD EPYC, Intel Xeon).", "rev-vdW-DF2 single point on a slab, with a search for lower electronic states, 3 runs (96 to 102 atoms): 29 to 850 s each on 16 vCPUs (AMD EPYC, Intel Xeon).", "r²SCAN+rVV10 single point on a slab, with a search for lower electronic states, 2 runs (96 to 102 atoms): 116 to 138 s each on 16 vCPUs (AMD EPYC).", "optB88-vdW single point on a slab, with a search for lower electronic states, 2 runs (96 to 102 atoms): 31 to 56 s each on 16 vCPUs (AMD EPYC).", "RPBE single point on a slab, with a search for lower electronic states, 2 runs (96 to 102 atoms): 21 to 61 s each on 16 vCPUs (AMD EPYC, Intel Xeon).", "rev-vdW-DF2 force constants of an adsorbate by finite differences in the DFT code (102 atoms): 661 s on 16 vCPUs (AMD EPYC)."]}